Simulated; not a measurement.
{"series": "recombinative desorption, as the reaction changes (crystal: Ge; face: (001)-2×1; cover of the other sites: Cl; site: the two atoms of one dimer)", "what_changes": "the reaction", "about": "These values are gathered from the members' own records, and the series may have further members that aren't given here. A pair of members is compared in the methods that have both. The methods disagree on it if two put it in opposite orders, each by more than any stated margin, and it's otherwise too close to tell if one is within that margin. Signs are counted likewise. A percentage is null where the mean size is within the margin. Agreement between methods doesn't show that they're right.", "quantities": [{"quantity": "the barrier from the lowest earlier minimum on the surface to the saddle, in eV", "methods_and_checks": ["Plane-wave PAW DFT on slabs in the DFT code, with no zero-point terms. A learned potential proposed the structures, r²SCAN+rVV10 converged them, and any other method is a single point on those. This sort of step missed our check against measurements. Against 6 measured barriers to the desorption of H₂ from Si, Ge and diamond, and of HCl and HBr from Ge, with zero-point terms added and the lowest of our mechanisms for each, r²SCAN+rVV10 was off by 0.33 eV on average (15% of their mean size), and too high in 4. On the same structures the error was 0.34 eV (15%) in HSE06-D3(BJ), 0.43 eV (19%) in rev-vdW-DF2, 0.49 eV (21%) in RPBE. Of 8 differences over 0.3 eV between those cases, r²SCAN+rVV10 had the right sign in 8, and was off by 0.63 eV (39%) on average. Most of the references rest on desorption peaks with an assumed prefactor, and are uncertain by about 15%. The largest misses, on diamond, are each for one mechanism. RPBE has no dispersion term, so can put a state that dispersion binds, as it does a large adsorbed molecule, far too high. The methods' agreement is therefore also counted without it. A value “on a cluster” is a hybrid's on the slab, corrected to the named method on a cluster that is cut from it, and so isn't independent of that hybrid's."], "members": [{"member": "Br* + H* → HBr(g), at the two atoms of one dimer (Ge–Br and Ge–H)", "r²SCAN+rVV10": 1.6, "HSE06-D3(BJ)": 1.57, "rev-vdW-DF2": 1.26, "RPBE": 1.29, "ωB97M-V on a cluster": 1.74}, {"member": "CH₃* + H* → CH₄(g), at the two atoms of one dimer (Ge–CH₃ and Ge–H)", "r²SCAN+rVV10": 2.36, "HSE06-D3(BJ)": 2.41, "rev-vdW-DF2": 2.09, "RPBE": 2.14, "ωB97M-V on a cluster": 2.7}, {"member": "Cl* + H* → HCl(g), at the two atoms of one dimer (Ge–Cl and Ge–H)", "r²SCAN+rVV10": 1.6, "HSE06-D3(BJ)": 1.61, "rev-vdW-DF2": 1.32, "RPBE": 1.36, "ωB97M-V on a cluster": 1.83}, {"member": "F* + H* → HF(g), at the two atoms of one dimer (Ge–F and Ge–H)", "r²SCAN+rVV10": 1.71, "HSE06-D3(BJ)": 1.76, "rev-vdW-DF2": 1.47, "RPBE": 1.56, "ωB97M-V on a cluster": 1.9}, {"member": "H* + H* → H₂(g), at the two atoms of one dimer (Ge–H and Ge–H)", "r²SCAN+rVV10": 2.15, "HSE06-D3(BJ)": 2.22, "rev-vdW-DF2": 1.85, "RPBE": 1.93, "ωB97M-V on a cluster": 2.56}, {"member": "I* + H* → HI(g), at the two atoms of one dimer (Ge–I and Ge–H)", "note": "Only a part of the step has a saddle."}], "agreement": {"margin": 0.03, "all methods but RPBE and ωB97M-V on a cluster": {"on_each_member's_sign": {"agree": 5, "disagree": 0}, "on_each_pair's_order": {"agree": 9, "disagree": 0, "too_close_to_tell": 1}}, "all methods": {"on_each_member's_sign": {"agree": 5, "disagree": 0}, "on_each_pair's_order": {"agree": 9, "disagree": 0, "too_close_to_tell": 1}}, "HSE06-D3(BJ) against r²SCAN+rVV10": {"on_each_member's_sign": {"agree": 5, "disagree": 0}, "on_each_pair's_order": {"agree": 9, "disagree": 0, "too_close_to_tell": 1}, "mean_difference": 0.03, "mean_absolute_difference_as_percent_of_the_mean_size": 2.2, "mean_absolute_difference_in_changes_between_members_as_percent_of_their_mean_size": 11.6}, "rev-vdW-DF2 against r²SCAN+rVV10": {"on_each_member's_sign": {"agree": 5, "disagree": 0}, "on_each_pair's_order": {"agree": 9, "disagree": 0, "too_close_to_tell": 1}, "mean_difference": -0.286, "mean_absolute_difference_as_percent_of_the_mean_size": 15.2, "mean_absolute_difference_in_changes_between_members_as_percent_of_their_mean_size": 11.1}, "RPBE against r²SCAN+rVV10": {"on_each_member's_sign": {"agree": 5, "disagree": 0}, "on_each_pair's_order": {"agree": 9, "disagree": 0, "too_close_to_tell": 1}, "mean_difference": -0.228, "mean_absolute_difference_as_percent_of_the_mean_size": 12.1, "mean_absolute_difference_in_changes_between_members_as_percent_of_their_mean_size": 16.4}, "ωB97M-V on a cluster against r²SCAN+rVV10": {"on_each_member's_sign": {"agree": 5, "disagree": 0}, "on_each_pair's_order": {"agree": 9, "disagree": 0, "too_close_to_tell": 1}, "mean_difference": 0.262, "mean_absolute_difference_as_percent_of_the_mean_size": 13.9, "mean_absolute_difference_in_changes_between_members_as_percent_of_their_mean_size": 33.3}}}, {"quantity": "the largest rise on the whole way from the reactants to the products, any desorption included, in eV", "methods_and_checks": ["Plane-wave PAW DFT on slabs in the DFT code, with no zero-point terms. A learned potential proposed the structures, r²SCAN+rVV10 converged them, and any other method is a single point on those. This sort of step missed our check against measurements. Against 6 measured barriers to the desorption of H₂ from Si, Ge and diamond, and of HCl and HBr from Ge, with zero-point terms added and the lowest of our mechanisms for each, r²SCAN+rVV10 was off by 0.33 eV on average (15% of their mean size), and too high in 4. On the same structures the error was 0.34 eV (15%) in HSE06-D3(BJ), 0.43 eV (19%) in rev-vdW-DF2, 0.49 eV (21%) in RPBE. Of 8 differences over 0.3 eV between those cases, r²SCAN+rVV10 had the right sign in 8, and was off by 0.63 eV (39%) on average. Most of the references rest on desorption peaks with an assumed prefactor, and are uncertain by about 15%. The largest misses, on diamond, are each for one mechanism. RPBE has no dispersion term, so can put a state that dispersion binds, as it does a large adsorbed molecule, far too high. The methods' agreement is therefore also counted without it. A value “on a cluster” is a hybrid's on the slab, corrected to the named method on a cluster that is cut from it, and so isn't independent of that hybrid's."], "members": [{"member": "Br* + H* → HBr(g), at the two atoms of one dimer (Ge–Br and Ge–H)", "r²SCAN+rVV10": 2.16, "HSE06-D3(BJ)": 2.16, "rev-vdW-DF2": 1.71, "RPBE": 1.32, "ωB97M-V on a cluster": 2.19}, {"member": "CH₃* + H* → CH₄(g), at the two atoms of one dimer (Ge–CH₃ and Ge–H)", "r²SCAN+rVV10": 2.36, "HSE06-D3(BJ)": 2.41, "rev-vdW-DF2": 2.09, "RPBE": 2.14, "ωB97M-V on a cluster": 2.7}, {"member": "Cl* + H* → HCl(g), at the two atoms of one dimer (Ge–Cl and Ge–H)", "r²SCAN+rVV10": 1.97, "HSE06-D3(BJ)": 1.92, "rev-vdW-DF2": 1.53, "RPBE": 1.36, "ωB97M-V on a cluster": 1.99}, {"member": "F* + H* → HF(g), at the two atoms of one dimer (Ge–F and Ge–H)", "r²SCAN+rVV10": 1.71, "HSE06-D3(BJ)": 1.76, "rev-vdW-DF2": 1.47, "RPBE": 1.56, "ωB97M-V on a cluster": 1.9}, {"member": "H* + H* → H₂(g), at the two atoms of one dimer (Ge–H and Ge–H)", "r²SCAN+rVV10": 2.15, "HSE06-D3(BJ)": 2.22, "rev-vdW-DF2": 1.85, "RPBE": 1.93, "ωB97M-V on a cluster": 2.56}, {"member": "I* + H* → HI(g), at the two atoms of one dimer (Ge–I and Ge–H)", "note": "Its own record lists a doubt.", "r²SCAN+rVV10": 2.29, "HSE06-D3(BJ)": 2.36, "rev-vdW-DF2": 1.83, "RPBE": 1.36, "ωB97M-V on a cluster": 2.35}], "agreement": {"margin": 0.03, "all methods but RPBE and ωB97M-V on a cluster": {"on_each_member's_sign": {"agree": 6, "disagree": 0}, "on_each_pair's_order": {"agree": 13, "disagree": 0, "too_close_to_tell": 2}}, "all methods": {"on_each_member's_sign": {"agree": 6, "disagree": 0}, "on_each_pair's_order": {"agree": 8, "disagree": 5, "too_close_to_tell": 2}}, "HSE06-D3(BJ) against r²SCAN+rVV10": {"on_each_member's_sign": {"agree": 6, "disagree": 0}, "on_each_pair's_order": {"agree": 14, "disagree": 0, "too_close_to_tell": 1}, "mean_difference": 0.0317, "mean_absolute_difference_as_percent_of_the_mean_size": 2.3, "mean_absolute_difference_in_changes_between_members_as_percent_of_their_mean_size": 19.2}, "rev-vdW-DF2 against r²SCAN+rVV10": {"on_each_member's_sign": {"agree": 6, "disagree": 0}, "on_each_pair's_order": {"agree": 13, "disagree": 0, "too_close_to_tell": 2}, "mean_difference": -0.36, "mean_absolute_difference_as_percent_of_the_mean_size": 17.1, "mean_absolute_difference_in_changes_between_members_as_percent_of_their_mean_size": 42.2}, "RPBE against r²SCAN+rVV10": {"on_each_member's_sign": {"agree": 6, "disagree": 0}, "on_each_pair's_order": {"agree": 8, "disagree": 5, "too_close_to_tell": 2}, "mean_difference": -0.495, "mean_absolute_difference_as_percent_of_the_mean_size": 23.5, "mean_absolute_difference_in_changes_between_members_as_percent_of_their_mean_size": 145.7}, "ωB97M-V on a cluster against r²SCAN+rVV10": {"on_each_member's_sign": {"agree": 6, "disagree": 0}, "on_each_pair's_order": {"agree": 13, "disagree": 1, "too_close_to_tell": 1}, "mean_difference": 0.175, "mean_absolute_difference_as_percent_of_the_mean_size": 8.3, "mean_absolute_difference_in_changes_between_members_as_percent_of_their_mean_size": 71.3}}}, {"quantity": "the reaction energy, in eV", "methods_and_checks": ["Plane-wave PAW DFT on slabs in the DFT code, with no zero-point terms. A learned potential proposed the structures, r²SCAN+rVV10 converged them, and any other method is a single point on those. This sort of step missed our check against measurements. Against 6 measured barriers to the desorption of H₂ from Si, Ge and diamond, and of HCl and HBr from Ge, with zero-point terms added and the lowest of our mechanisms for each, r²SCAN+rVV10 was off by 0.33 eV on average (15% of their mean size), and too high in 4. On the same structures the error was 0.34 eV (15%) in HSE06-D3(BJ), 0.43 eV (19%) in rev-vdW-DF2, 0.49 eV (21%) in RPBE. Of 8 differences over 0.3 eV between those cases, r²SCAN+rVV10 had the right sign in 8, and was off by 0.63 eV (39%) on average. Most of the references rest on desorption peaks with an assumed prefactor, and are uncertain by about 15%. The largest misses, on diamond, are each for one mechanism. RPBE has no dispersion term, so can put a state that dispersion binds, as it does a large adsorbed molecule, far too high. The methods' agreement is therefore also counted without it. A value “on a cluster” is a hybrid's on the slab, corrected to the named method on a cluster that is cut from it, and so isn't independent of that hybrid's."], "members": [{"member": "Br* + H* → HBr(g), at the two atoms of one dimer (Ge–Br and Ge–H)", "r²SCAN+rVV10": 2.16, "HSE06-D3(BJ)": 2.16, "rev-vdW-DF2": 1.71, "RPBE": 1.32, "ωB97M-V on a cluster": 2.19}, {"member": "CH₃* + H* → CH₄(g), at the two atoms of one dimer (Ge–CH₃ and Ge–H)", "r²SCAN+rVV10": 1.16, "HSE06-D3(BJ)": 1.14, "rev-vdW-DF2": 0.74, "RPBE": 0.38, "ωB97M-V on a cluster": 1.23}, {"member": "Cl* + H* → HCl(g), at the two atoms of one dimer (Ge–Cl and Ge–H)", "r²SCAN+rVV10": 1.97, "HSE06-D3(BJ)": 1.92, "rev-vdW-DF2": 1.53, "RPBE": 1.19, "ωB97M-V on a cluster": 1.99}, {"member": "F* + H* → HF(g), at the two atoms of one dimer (Ge–F and Ge–H)", "r²SCAN+rVV10": 1.65, "HSE06-D3(BJ)": 1.44, "rev-vdW-DF2": 1.19, "RPBE": 0.98, "ωB97M-V on a cluster": 1.6}, {"member": "H* + H* → H₂(g), at the two atoms of one dimer (Ge–H and Ge–H)", "r²SCAN+rVV10": 1.41, "HSE06-D3(BJ)": 1.39, "rev-vdW-DF2": 0.94, "RPBE": 0.82, "ωB97M-V on a cluster": 1.49}, {"member": "I* + H* → HI(g), at the two atoms of one dimer (Ge–I and Ge–H)", "note": "Its own record lists a doubt.", "r²SCAN+rVV10": 2.29, "HSE06-D3(BJ)": 2.36, "rev-vdW-DF2": 1.83, "RPBE": 1.36, "ωB97M-V on a cluster": 2.35}], "agreement": {"margin": 0.03, "all methods but RPBE and ωB97M-V on a cluster": {"on_each_member's_sign": {"agree": 6, "disagree": 0}, "on_each_pair's_order": {"agree": 15, "disagree": 0}}, "all methods": {"on_each_member's_sign": {"agree": 6, "disagree": 0}, "on_each_pair's_order": {"agree": 15, "disagree": 0}}, "HSE06-D3(BJ) against r²SCAN+rVV10": {"on_each_member's_sign": {"agree": 6, "disagree": 0}, "on_each_pair's_order": {"agree": 15, "disagree": 0}, "mean_difference": -0.0383, "mean_absolute_difference_as_percent_of_the_mean_size": 3.5, "mean_absolute_difference_in_changes_between_members_as_percent_of_their_mean_size": 18.9}, "rev-vdW-DF2 against r²SCAN+rVV10": {"on_each_member's_sign": {"agree": 6, "disagree": 0}, "on_each_pair's_order": {"agree": 15, "disagree": 0}, "mean_difference": -0.45, "mean_absolute_difference_as_percent_of_the_mean_size": 25.4, "mean_absolute_difference_in_changes_between_members_as_percent_of_their_mean_size": 3.9}, "RPBE against r²SCAN+rVV10": {"on_each_member's_sign": {"agree": 6, "disagree": 0}, "on_each_pair's_order": {"agree": 15, "disagree": 0}, "mean_difference": -0.765, "mean_absolute_difference_as_percent_of_the_mean_size": 43.1, "mean_absolute_difference_in_changes_between_members_as_percent_of_their_mean_size": 26.9}, "ωB97M-V on a cluster against r²SCAN+rVV10": {"on_each_member's_sign": {"agree": 6, "disagree": 0}, "on_each_pair's_order": {"agree": 15, "disagree": 0}, "mean_difference": 0.035, "mean_absolute_difference_as_percent_of_the_mean_size": 2.9, "mean_absolute_difference_in_changes_between_members_as_percent_of_their_mean_size": 10.1}}}]}